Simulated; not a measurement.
{"subject": "A step of wet etching: the Ge–Si bond of Ge(SiH₃)₂F–SiH₃, attacked in water by HF, with 3 further water molecules", "context": "The cluster is a free molecule that stands for one site of SiGe, with no lattice to hold it. The etchant is met in dilute HF. Clusters and etchants are crossed systematically, so this needn't be a workable etch, and one step's rate isn't a film's etch rate.", "cluster_smiles": "[F][Ge:1]([SiH3])([SiH3])[SiH3:2]", "etchant_smiles": "[FH:3]", "numbered_atoms": "1 is the centre, 2 leaves it, and 3 or an atom like it attacks. Protons on N, O, S and halogens are free to move, so the names are of the starting forms.", "total_charge": 0, "method": {"search": "A learned potential (OrbMol-v2), with a correction for the solvent that we fitted to DFT, searched at random for the complexes, intermediates and saddles, with protons passing directly or by way of the other molecules. It kept only paths on which the named etchant breaks the named bond, though a water may bind the centre too, and which leave the cluster's other bonds whole. So an attack by another of the molecules, on another bond or on a capping group may be faster. Most of that search ran on a quicker network that we taught to copy the potential, which then refined the lowest. All structures are closed shells, so no path by way of radicals, or of the solid's own electrons and holes, was searched.", "structures_and_vibrations": "B3LYP-D4 in PySCF, in a C-PCM continuum of water with SMD's radii (but at least 2 Å for metals), then converged the lowest candidates, followed each saddle downhill to both its ends by relaxations in short steps, and gave the vibrations, by differences of its forces. Its basis is def2-SVP on H to F, and def2-TZVP on heavier atoms without the main groups' f functions, with diffuse functions on N, chalcogens and halogens. Every structure, vibration and energy here is from DFT or beyond. ", "energies": "Final energies are single points by PySCF, in the def2-TZVPD basis with density fitting, in SMD's continuum of water at 25 °C, with SMD18's radii for Br and I and at least 2 Å for each metal. Elements past Kr have def2's scalar-relativistic core potentials, and there is no other relativity, no spin–orbit coupling and no counterpoise correction. The second continuum is C-PCM, with 1.2 times the van der Waals radii (1.32 Å for H, and at least 2.4 Å for metals) and no surface tensions. The values in a vacuum are on the same structures. There most ions with two or more negative charges don't bind their last electrons, which only the basis holds in. CCSD(T) is a composite estimate of its basis limit in a vacuum, with ωB97M-V's solvation energy added: Hartree–Fock in quadruple zeta, MP2's correlation extrapolated from triple and quadruple zeta (both by PySCF), and Psi4's DLPNO-CCSD(T) less its local MP2 in triple zeta, with its normal cut-offs, but for a tight one on pairs and looser ones on triples. The bases are jun-cc-pV(n+d)Z for H, B to F and Al to Cl, cc-pwCVnZ for the d block, and aug-cc-pwCVnZ less its highest diffuse shell for the heavier p block, with core potentials from Cu on. The d block's outer cores and the heavier p block's d shells are correlated, and other cores are frozen. On 14 small reactions of ours, the local approximation was 0.014 eV (0.6% of their mean size) from canonical CCSD(T) on average, and at most 0.04 eV (3%), and bound every complex a little too weakly.", "charges_and_bond_orders": "Charges, Wiberg's bond orders (both in intrinsic atomic orbitals) and frontier levels are ωB97M-V's in SMD. Atoms are numbered by their lines in that point's own structure, and angles are in degrees.", "free_energies": "A free energy adds to each method's energy the zero-point and thermal terms of a rigid rotor and harmonic oscillator, with Grimme's free-rotor entropy for soft modes, at 1 mol/L. Each state is the lowest arrangement that was found for it, with no symmetry number or entropy of conformers, so values are for one bond. Changes of conformer and of hydrogen bonds, the moves of protons away from an intermediate's centre or within the reactants' and products' complexes, and a metal's uptake of water are all taken to be fast.", "barriers_and_rates": "The barrier is the largest rise in free energy along the path, from the separate reactants, their complex, or any intermediate that is reached before that rise's top. B3LYP-D4, with estimated thermal terms, judges which minima off the path are so reached. But where such a minimum seemed deep enough to raise the barrier, and its way in lay within about 30 kJ/mol of that top, ωB97M-V at 25 °C settles it for all methods. Every method's barrier is along the path that is lowest by ωB97M-V, which needn't be its own lowest. Rates are Eyring's, with no tunnelling or recrossing. The continuum is that of pure water at 25 °C at every temperature, which is a rough stand-in for a hot or concentrated bath, and its own entropy is counted in the energy. Bringing molecules together costs a gas's entropy here, so a barrier from the separate reactants probably grows too fast with temperature, by roughly 15 kJ/mol in 100 K, and these rates give no reliable activation energy."}, "known_errors": "These calculations missed their check against measurements, in every method. On 31 measured rates of molecules in water, ωB97M-V's barriers are 13 kJ/mol (17%) off on average, which is over a hundredfold in rate. It orders 49 of 53 clearly different pairs of molecules' rates rightly, but its differences are about as far off as the measured ones are large. Against 19 etch rates of Si, Ge and their compounds, each taken as one site's barrier, it's 27 kJ/mol (30%) off, and orders only 16 of 21 clear pairs rightly, so it doesn't predict selectivities. Its 22 activation energies are 30 kJ/mol (51%) too low on average. No molecule tested an oxidation, fluoride's attack on Si, or any bond of Si or Ge but Si–O, and nothing tested HfO₂, ZrO₂, a low-k film or any III–V compound but AlN. For bonds of Ge, ωB97M-V rightly makes SiGe slower than Si in TMAH, but with a barrier 40 kJ/mol (46%) too high. That of Ge in H₂O₂ is 57 (83%) too high, which wrongly makes it slower than Si there, though it really etches far faster. In our own tests, three new searches in place of the one, with an earlier and less thorough way of following them up, moved 102 barriers by 4 kJ/mol (6%) on average, 13 of them by over 10, and by at most 26. Converging and vibrating the structures again in a triple-zeta basis on every atom moved 21 smaller cases' barriers by 1.2 kJ/mol (1.4%) on average, and by at most 4. The forces leave out the grid's response. Adding it, on a finer grid, moved 34 structures' free energies by 0.3 kJ/mol on average (0.4% of a typical barrier), and by at most 3.", "separate_reactants": {"about": "The zero of every level is the cluster alone at 1 mol/L, and the etchant together with its waters at 1 mol/L, each in the continuum.", "cluster": {"centre": "Ge2", "centre's_charge": 0.37, "centre's_neighbours": [{"atoms": "Ge2–Si5", "group": "SiH₃, which leaves", "length_ang": 2.404, "bond_order": 0.96, "charge": 0.45}, {"atoms": "Ge2–F1", "group": "F", "length_ang": 1.836, "bond_order": 0.57, "charge": -0.61, "hydrogen_bonds_accepted": 0, "angle_from_the_leaving_atom": 103}, {"atoms": "Ge2–Si3", "group": "SiH₃", "length_ang": 2.404, "bond_order": 0.96, "charge": 0.44, "angle_from_the_leaving_atom": 115}, {"atoms": "Ge2–Si4", "group": "SiH₃", "length_ang": 2.403, "bond_order": 0.96, "charge": 0.45, "angle_from_the_leaving_atom": 116}], "highest_filled_eV": -9.621, "lowest_empty_eV": 0.574}, "etchant_with_its_waters": {"molecules": "HF + 3 H₂O", "highest_filled_eV": -11.694}}, "mechanism": "associative: the centre takes a new group, and the bond breaks afterwards", "lowest_path_found": [{"point": "the reactants' complex", "molecules": "GeSi₃H₉F + HF + 3 H₂O", "free_energy_at_25_C_kJ_per_mol": {"ωB97M-V": 24.7, "PBE0-D3(BJ)": 27.6, "r²SCAN-D4": 26.8, "LC-ωPBE-D3(BJ)": 25.3, "ωB97M-V in C-PCM": 28.9}, "energy_without_thermal_terms_by_ωB97M-V_kJ_per_mol": -32.6, "centre": "Ge2", "centre's_charge": 0.37, "centre's_neighbours": [{"atoms": "Ge2–Si5", "group": "SiH₃, which leaves", "length_ang": 2.4, "bond_order": 0.97, "charge": 0.45}, {"atoms": "Ge2–F1", "group": "F", "length_ang": 1.86, "bond_order": 0.53, "charge": -0.64, "hydrogen_bonds_accepted": 0, "angle_from_the_leaving_atom": 101}, {"atoms": "Ge2–Si3", "group": "SiH₃", "length_ang": 2.399, "bond_order": 0.97, "charge": 0.45, "angle_from_the_leaving_atom": 117}, {"atoms": "Ge2–Si4", "group": "SiH₃", "length_ang": 2.404, "bond_order": 0.97, "charge": 0.44, "angle_from_the_leaving_atom": 116}]}, {"point": "saddle 1", "what": "Between the two ends of its descents, Ge2–F6 forms and H20 moves from O7 to O9.", "unstable_mode_per_cm": "421i", "that_mode_mostly_changes": ["O7–H20", "O9–H20"], "free_energy_at_25_C_kJ_per_mol": {"ωB97M-V": 34.7, "PBE0-D3(BJ)": 35.4, "r²SCAN-D4": 25.8, "LC-ωPBE-D3(BJ)": 33.3, "ωB97M-V in C-PCM": 47.5}, "energy_without_thermal_terms_by_ωB97M-V_kJ_per_mol": -19.6, "note": "By ωB97M-V, with the thermal terms, it lies under a neighbouring minimum, and so is no barrier from that side.", "centre": "Ge2", "centre's_charge": 0.39, "centre's_neighbours": [{"atoms": "Ge2–Si5", "group": "SiH₃, which leaves", "length_ang": 2.395, "bond_order": 0.97, "charge": 0.44}, {"atoms": "Ge2–F1", "group": "F", "length_ang": 1.887, "bond_order": 0.48, "charge": -0.66, "hydrogen_bonds_accepted": 0, "angle_from_the_leaving_atom": 100}, {"atoms": "Ge2–Si3", "group": "SiH₃", "length_ang": 2.389, "bond_order": 0.97, "charge": 0.45, "angle_from_the_leaving_atom": 117}, {"atoms": "Ge2–Si4", "group": "SiH₃", "length_ang": 2.391, "bond_order": 0.97, "charge": 0.45, "angle_from_the_leaving_atom": 117}, {"atoms": "Ge2–F6", "group": "F", "length_ang": 2.4, "bond_order": 0.15, "charge": -0.65, "hydrogen_bonds_accepted": 2, "angle_from_the_leaving_atom": 82}], "other_changing_bonds": [{"atoms": "O7–H20", "length_ang": 1.271, "bond_order": 0.37}, {"atoms": "O9–H20", "length_ang": 1.158, "bond_order": 0.47}]}, {"point": "intermediate 1", "what": "an adduct", "molecules": "GeSi₃H₉F₂⁻ + H₃O⁺ + 2 H₂O", "free_energy_at_25_C_kJ_per_mol": {"ωB97M-V": 39.8, "PBE0-D3(BJ)": 41.4, "r²SCAN-D4": 32.1, "LC-ωPBE-D3(BJ)": 39.2, "ωB97M-V in C-PCM": 53.6}, "energy_without_thermal_terms_by_ωB97M-V_kJ_per_mol": -20.5, "centre": "Ge2", "centre's_charge": 0.39, "centre's_neighbours": [{"atoms": "Ge2–Si5", "group": "SiH₃, which leaves", "length_ang": 2.394, "bond_order": 0.97, "charge": 0.44}, {"atoms": "Ge2–F1", "group": "F", "length_ang": 1.891, "bond_order": 0.48, "charge": -0.66, "hydrogen_bonds_accepted": 0, "angle_from_the_leaving_atom": 99}, {"atoms": "Ge2–Si3", "group": "SiH₃", "length_ang": 2.39, "bond_order": 0.97, "charge": 0.45, "angle_from_the_leaving_atom": 117}, {"atoms": "Ge2–Si4", "group": "SiH₃", "length_ang": 2.39, "bond_order": 0.97, "charge": 0.45, "angle_from_the_leaving_atom": 117}, {"atoms": "Ge2–F6", "group": "F", "length_ang": 2.377, "bond_order": 0.15, "charge": -0.66, "hydrogen_bonds_accepted": 2, "angle_from_the_leaving_atom": 82}]}, {"point": "saddle 2", "what": "Between the two ends of its descents, Ge2–Si5 breaks and H23 moves from O8 to Si5.", "unstable_mode_per_cm": "115i", "that_mode_mostly_changes": ["Si5–H23", "O8–H23"], "free_energy_at_25_C_kJ_per_mol": {"ωB97M-V": 155.6, "PBE0-D3(BJ)": 157.3, "r²SCAN-D4": 152.6, "LC-ωPBE-D3(BJ)": 167.8, "ωB97M-V in C-PCM": 166.2}, "energy_without_thermal_terms_by_ωB97M-V_kJ_per_mol": 111.9, "centre": "Ge2", "centre's_charge": 0.92, "centre's_neighbours": [{"atoms": "Ge2–Si5", "group": "SiH₃, which leaves", "length_ang": 3.623, "bond_order": 0.06, "charge": -0.16}, {"atoms": "Ge2–F1", "group": "F", "length_ang": 1.824, "bond_order": 0.57, "charge": -0.57, "hydrogen_bonds_accepted": 1, "angle_from_the_leaving_atom": 96}, {"atoms": "Ge2–Si3", "group": "SiH₃", "length_ang": 2.41, "bond_order": 0.93, "charge": 0.46, "angle_from_the_leaving_atom": 75}, {"atoms": "Ge2–Si4", "group": "SiH₃", "length_ang": 2.413, "bond_order": 0.93, "charge": 0.45, "angle_from_the_leaving_atom": 72}, {"atoms": "Ge2–F6", "group": "F", "length_ang": 1.817, "bond_order": 0.59, "charge": -0.6, "hydrogen_bonds_accepted": 0, "angle_from_the_leaving_atom": 168}], "other_changing_bonds": [{"atoms": "Si5–H23", "length_ang": 2.058, "bond_order": 0.34}, {"atoms": "O8–H23", "length_ang": 1.093, "bond_order": 0.55}]}, {"point": "the products' complex", "molecules": "GeSi₂H₆F₂ + SiH₄ + 3 H₂O", "free_energy_at_25_C_kJ_per_mol": {"ωB97M-V": -3.8, "PBE0-D3(BJ)": 22.4, "r²SCAN-D4": 9.4, "LC-ωPBE-D3(BJ)": 9.8, "ωB97M-V in C-PCM": 1.4}, "energy_without_thermal_terms_by_ωB97M-V_kJ_per_mol": -50.8, "centre": "Ge2", "centre's_charge": 0.93, "centre's_neighbours": [{"atoms": "Ge2–Si5", "group": "SiH₄, which leaves", "length_ang": 4.397, "bond_order": 0, "charge": 0.56}, {"atoms": "Ge2–F1", "group": "F", "length_ang": 1.82, "bond_order": 0.57, "charge": -0.57, "hydrogen_bonds_accepted": 1}, {"atoms": "Ge2–Si3", "group": "SiH₃", "length_ang": 2.403, "bond_order": 0.94, "charge": 0.46}, {"atoms": "Ge2–Si4", "group": "SiH₃", "length_ang": 2.407, "bond_order": 0.94, "charge": 0.45}, {"atoms": "Ge2–F6", "group": "F", "length_ang": 1.836, "bond_order": 0.55, "charge": -0.62, "hydrogen_bonds_accepted": 0}]}], "barrier": {"at_25_C_kJ_per_mol": {"ωB97M-V": 155.6, "PBE0-D3(BJ)": 157.3, "r²SCAN-D4": 152.6, "LC-ωPBE-D3(BJ)": 167.8, "ωB97M-V in C-PCM": 166.2}, "range_over_the_methods_kJ_per_mol": 15.2, "that_range_as_percent_of_ωB97M-V's_barrier": 10, "by_ωB97M-V_it_runs": "from the separate reactants to saddle 2", "its_parts_by_ωB97M-V_kJ_per_mol": {"energy_in_a_vacuum": 139.3, "the_continuum": -27.4, "zero_point_energy": -4.7, "thermal_enthalpy": 2.1, "minus_T_times_entropy": 46.3}, "the_same_rise_by_the_structures'_B3LYP-D4_kJ_per_mol": 169.8}, "rates": [{"celsius": 25, "barrier_by_ωB97M-V_kJ_per_mol": 155.6, "log10_of_the_rate_per_second_with_1_mol_per_L_of_etchant": {"ωB97M-V": -14.5, "PBE0-D3(BJ)": -14.8, "r²SCAN-D4": -13.9, "LC-ωPBE-D3(BJ)": -16.6, "ωB97M-V in C-PCM": -16.3}, "log10_of_the_dilute_rate_constant_from_the_separate_reactants_by_ωB97M-V_L_per_mol_s": -14.5}, {"celsius": 80, "barrier_by_ωB97M-V_kJ_per_mol": 164.5, "log10_of_the_rate_per_second_with_1_mol_per_L_of_etchant": {"ωB97M-V": -11.5, "PBE0-D3(BJ)": -11.7, "r²SCAN-D4": -11.0, "LC-ωPBE-D3(BJ)": -13.3, "ωB97M-V in C-PCM": -13.0}}], "net_reaction": {"about": "That bond's reaction with the neutral reagent, between separate molecules in the continuum with no explicit water, each at 1 mol/L but for water, which is pure. Against eight measured equilibria, ωB97M-V's net reactions are 28 kJ/mol (109%) too favourable for the four in which HF replaces a borate's OH, and 6 (47%) off on average for the rest. Against the NBS tables (Wagman et al., J. Phys. Chem. Ref. Data 11, Suppl. 2, 1982), ωB97M-V in SMD hydrates a lone HF 14 kJ/mol (43%) too weakly, and a water 4 kJ/mol (16%) too strongly, which by itself makes the side with HF too high.", "smiles": "F + [F][Ge]([SiH3])([SiH3])[SiH3] >> [F][Ge]([F])([SiH3])[SiH3] + [SiH4]", "free_energy_at_25_C_kJ_per_mol": {"ωB97M-V": -53.7, "PBE0-D3(BJ)": -34.8, "r²SCAN-D4": -50.8, "LC-ωPBE-D3(BJ)": -41.9, "CCSD(T)": -42.5, "ωB97M-V in C-PCM": -52.2}, "energy_without_thermal_terms_by_ωB97M-V_kJ_per_mol": -44.2}, "other_saddles_or_held_points": {"about": "These are the structures' own B3LYP-D4 energies, with no thermal terms, above the reactants' complex. None is on the paths above.", "list": [{"between": ["the products' complex", "an intermediate with the bond broken and a new group on the centre"], "is_a_saddle": true, "energy_kJ_per_mol": 161.2, "changing_bonds_ang": ["Si–H 2.19", "O–H 1.26", "O–H 1.16", "O–H 1.05"]}, {"between": ["intermediate 1", "an intermediate with the bond broken and a new group on the centre"], "is_a_saddle": false, "energy_kJ_per_mol": 161.6, "changing_bonds_ang": ["Ge–Si 3.91"]}]}, "starts_in_the_search": 8731, "series": ["Ge–SiH₃, with F or SiH₃ on the centre, in which what changes is the number of SiH₃ groups on the centre", "MF with three M′H₃ groups, one of which leaves, in which what changes is the elements M and M′", "Ge(SiH₃)₂F–SiH₃ with each etchant"], "structures_ang": {"the separate cluster": ["F 1.434 1.376 1.037", "Ge 0.258 0.251 0.186", "Si -0.240 -1.398 1.863", "Si 1.549 -0.556 -1.673", "Si -1.567 1.710 -0.377", "H -0.883 -0.749 3.033", "H 1.014 -2.068 2.290", "H -1.166 -2.399 1.275", "H 2.745 -1.278 -1.171", "H 0.705 -1.481 -2.471", "H 1.975 0.588 -2.517", "H -1.080 2.810 -1.246", "H -2.149 2.275 0.866", "H -2.597 0.920 -1.098"], "the reactants' complex": ["F 1.417 -1.518 -3.055", "Ge 0.983 -0.647 -1.470", "Si 2.669 -1.462 0.031", "Si -1.240 -1.480 -1.096", "Si 1.150 1.654 -2.135", "F -3.080 0.683 2.270", "O -1.922 2.058 0.648", "O -0.738 -0.741 2.817", "O 0.408 0.717 0.850", "H 3.544 -2.434 -0.675", "H 2.029 -2.138 1.187", "H 3.499 -0.335 0.527", "H -2.227 -0.372 -1.150", "H -1.329 -2.146 0.227", "H -1.561 -2.467 -2.159", "H 1.694 1.731 -3.515", "H -0.191 2.291 -2.106", "H 2.055 2.388 -1.215", "H -2.275 1.922 -0.247", "H -2.633 1.272 1.567", "H -1.013 1.651 0.639", "H -1.636 -0.360 2.723", "H -0.827 -1.661 2.524", "H 1.136 1.245 1.212", "H 0.088 0.149 1.603"], "saddle 1": ["F 2.450 0.810 -2.681", "Ge 1.382 0.646 -1.134", "Si 3.042 0.012 0.462", "Si 0.509 2.866 -0.983", "Si -0.134 -1.060 -1.861", "F 0.067 0.469 0.866", "O -2.425 0.710 0.842", "O -0.286 -1.847 2.011", "O -2.791 -1.590 1.507", "H 4.382 -0.081 -0.178", "H 3.113 1.013 1.558", "H 2.711 -1.313 1.046", "H 0.935 3.501 0.291", "H -0.976 2.833 -1.025", "H 0.993 3.704 -2.113", "H -1.536 -0.576 -1.771", "H 0.005 -2.270 -1.012", "H 0.146 -1.439 -3.272", "H -1.405 0.700 0.814", "H -2.700 -0.493 1.146", "H -2.721 0.890 -0.065", "H -0.041 -0.979 1.584", "H 0.170 -2.526 1.492", "H -3.074 -2.144 0.760", "H -1.815 -1.837 1.715"], "intermediate 1": ["F -0.637 2.786 2.348", "Ge -0.646 1.437 1.023", "Si -2.527 0.155 1.754", "Si -0.932 2.780 -0.932", "Si 1.528 0.508 1.401", "F -0.703 -0.245 -0.655", "O 1.834 -2.621 -1.480", "O -0.232 -2.702 -0.086", "O 1.155 -0.412 -2.414", "H -3.569 0.121 0.696", "H -3.124 0.741 2.984", "H -2.109 -1.239 2.056", "H -2.184 2.402 -1.637", "H -1.008 4.224 -0.580", "H 0.213 2.585 -1.858", "H 1.421 -0.928 1.763", "H 2.360 0.628 0.177", "H 2.214 1.224 2.510", "H -0.497 -1.744 -0.237", "H 1.656 -1.668 -1.918", "H 2.639 -2.556 -0.936", "H -0.064 -2.781 0.866", "H 1.005 -2.744 -0.826", "H 1.799 0.297 -2.258", "H 0.409 -0.248 -1.761"], "saddle 2": ["F 0.048 -0.734 -2.317", "Ge -1.318 0.284 -1.667", "Si -3.126 -1.284 -1.389", "Si -0.323 2.076 -0.394", "Si -1.047 -0.816 1.774", "F -1.718 1.076 -3.252", "O 2.619 -0.784 -1.465", "O 1.997 -0.815 1.043", "O 2.983 1.364 2.109", "H -4.270 -0.591 -0.758", "H -2.664 -2.435 -0.584", "H -3.479 -1.720 -2.764", "H -0.486 3.303 -1.216", "H 1.112 1.775 -0.210", "H -1.032 2.227 0.894", "H -1.510 -2.194 2.200", "H -1.102 -0.092 3.106", "H -2.340 -0.299 1.177", "H 1.740 -0.780 -1.898", "H 3.044 -1.608 -1.753", "H 2.252 -0.815 0.053", "H 2.364 0.033 1.458", "H 0.909 -0.777 1.134", "H 2.606 2.147 1.674", "H 2.739 1.459 3.044"], "the products' complex": ["F -0.301 -0.117 -2.485", "Ge -1.121 0.266 -0.906", "Si -2.333 -1.705 -0.255", "Si 0.180 1.963 0.198", "Si -1.315 -0.068 3.475", "F -2.428 1.274 -1.709", "O 2.210 0.738 -3.242", "O 3.195 -0.352 -0.927", "O 0.782 -1.272 -0.095", "H -3.781 -1.390 -0.234", "H -1.882 -2.142 1.085", "H -2.041 -2.745 -1.269", "H 1.290 2.324 -0.714", "H 0.707 1.438 1.477", "H -0.694 3.136 0.440", "H -2.278 -0.953 4.175", "H -0.850 0.998 4.396", "H -1.983 0.554 2.303", "H 2.238 1.707 -3.226", "H 1.278 0.511 -3.049", "H 2.942 0.059 -1.791", "H 3.829 -1.050 -1.152", "H -0.155 -0.864 3.006", "H 1.688 -0.974 -0.374", "H 0.822 -1.336 0.872"]}, "run_times": ["search by a learned potential (OrbMol-v2) plus a model of solvation (25 atoms): 564 s on 32 vCPUs (Intel Xeon).", "convergence of saddles, with the descents to their ends, by B3LYP-D4 in C-PCM water, in PySCF, 6 runs (25 atoms): 450 to 1,840 s each on 8 vCPUs (AMD EPYC, Intel Xeon).", "relaxation of the lowest candidates by B3LYP-D4 in C-PCM water, in PySCF, 3 runs (25 atoms): 363 to 496 s each on 8 vCPUs (AMD EPYC).", "vibrations by B3LYP-D4 in C-PCM water, in PySCF, 6 runs (14 to 25 atoms): 138 to 955 s each on 16 vCPUs (AMD EPYC).", "def2-TZVPD single points in PySCF, in four functionals in SMD water, and in ωB97M-V also in C-PCM and a vacuum, 12 runs (2 to 25 atoms): 11 to 835 s each on 4 vCPUs (AMD EPYC, Intel Xeon).", "search by a learned potential (OrbMol-v2) plus a model of solvation, 3 runs (11 to 14 atoms): 32 to 238 s each on 16 vCPUs (AMD EPYC).", "relaxation of the lowest candidates by B3LYP-D4 in C-PCM water, in PySCF, 5 runs (2 to 14 atoms): 12 to 122 s each on 4 vCPUs (AMD EPYC, Intel Xeon).", "vibrations by B3LYP-D4 in C-PCM water, in PySCF, 4 runs (2 to 11 atoms): 7 to 208 s each on 4 vCPUs (AMD EPYC).", "search by a learned potential (OrbMol-v2) plus a model of solvation, 2 runs (2 to 5 atoms): 11 to 16 s each on 4 vCPUs (AMD EPYC)."]}